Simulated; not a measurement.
{"formula": "InGa7O12", "space_group": "P-1", "property": "electronic permittivity and Born charges", "method": {"name": "HSE06 perturbation theory, with the ions held, on the structure from r²SCAN", "program": "dft", "known_error": "In our tests of HSE06 on 19 crystals without moments, the electronic permittivity was typically 2% from the measured one, and at worst 35% too low."}, "notes": ["Those differ slightly, which adds to the error of any difference between the runs, and can by itself fail a check.", "The indices and the reflectance, at normal incidence, hold well below the gap and above the vibrations, and the polarisability is by Clausius and Mossotti's relation. A single permittivity is a mean over directions, and the single index and the reflectance follow from the mean electronic permittivity. The principal indices are listed lowest first, and the birefringence is their spread.", "Tensors have x along a and y in the plane of a and b, and a Born tensor is that of the atom at its site's listed position, with a row for each direction of the field. An element's sites are numbered in the structure's order.", "The structure's stability wasn't tested in HSE06.", "The remaining notes are on the crystal's structure and ground state.", "The gap in r²SCAN is typically 20 to 30% too narrow, by our tests."], "caution": "Some of these results are doubtful; see the notes after them.", "values": {"electronic_permittivity": 3.62, "refractive_index": 1.9, "principal_refractive_indices": [1.88, 1.906, 1.924], "birefringence": 0.044, "reflectance_below_the_gap": 0.097, "electronic_polarisability_Å3_per_formula_unit": 24.3, "electronic_permittivity_tensor": [[3.61, -0.05, 0.02], [-0.05, 3.63, 0.07], [0.02, 0.07, 3.63]], "born_charges_e": [{"site": "In", "mean": 3.31, "tensor": [[3.45, 0.02, -0.03], [0.08, 3.27, 0.24], [-0.1, 0.22, 3.2]]}, {"site": "Ga1", "mean": 2.92, "tensor": [[2.71, -0.15, 0.09], [-0.23, 2.97, -0.06], [0.14, -0.1, 3.07]]}, {"site": "Ga2", "mean": 2.89, "tensor": [[2.71, -0.15, 0.06], [-0.23, 2.94, -0.08], [0.22, -0.09, 3.02]]}, {"site": "Ga3", "mean": 3.3, "tensor": [[3.46, 0.02, -0.03], [0.11, 3.22, 0.26], [-0.12, 0.2, 3.22]]}, {"site": "Ga4", "mean": 3.31, "tensor": [[3.5, 0, -0.01], [0.1, 3.29, 0.22], [-0.11, 0.23, 3.14]]}, {"site": "Ga5", "mean": 2.92, "tensor": [[2.72, -0.14, 0.1], [-0.18, 2.97, -0.11], [0.16, -0.03, 3.09]]}, {"site": "Ga6", "mean": 2.91, "tensor": [[2.73, -0.1, 0.1], [-0.21, 2.93, -0.11], [0.16, -0.04, 3.06]]}, {"site": "Ga7", "mean": 3.31, "tensor": [[3.46, 0.02, -0.02], [0.11, 3.31, 0.29], [-0.14, 0.25, 3.16]]}, {"site": "O1", "mean": -2.17, "tensor": [[-2.08, 0.03, -0.01], [0.04, -2.2, 0.28], [-0.03, 0.26, -2.24]]}, {"site": "O2", "mean": -2.03, "tensor": [[-2.18, 0.37, -0.38], [0.36, -1.92, -0.11], [-0.37, -0.11, -2.0]]}, {"site": "O3", "mean": -1.99, "tensor": [[-2.03, -0.25, 0.4], [-0.24, -2.09, -0.24], [0.39, -0.25, -1.85]]}, {"site": "O4", "mean": -2.01, "tensor": [[-1.94, -0.19, 0.36], [-0.18, -2.15, -0.3], [0.35, -0.31, -1.93]]}, {"site": "O5", "mean": -2.03, "tensor": [[-2.12, 0.29, -0.42], [0.29, -1.84, -0.16], [-0.4, -0.14, -2.12]]}, {"site": "O6", "mean": -2.19, "tensor": [[-2.03, 0.07, -0.08], [0.04, -2.23, 0.24], [-0.06, 0.26, -2.29]]}, {"site": "O7", "mean": -2.04, "tensor": [[-2.12, 0.37, -0.36], [0.32, -1.93, -0.16], [-0.36, -0.14, -2.06]]}, {"site": "O8", "mean": -2.18, "tensor": [[-2.06, -0.03, -0.06], [-0.02, -2.16, 0.24], [-0.07, 0.26, -2.32]]}, {"site": "O9", "mean": -2.01, "tensor": [[-1.99, -0.23, 0.37], [-0.22, -2.15, -0.29], [0.36, -0.3, -1.88]]}, {"site": "O10", "mean": -1.99, "tensor": [[-2.01, -0.29, 0.37], [-0.28, -2.11, -0.27], [0.34, -0.25, -1.86]]}, {"site": "O11", "mean": -2.04, "tensor": [[-2.11, 0.33, -0.4], [0.31, -1.92, -0.15], [-0.34, -0.16, -2.11]]}, {"site": "O12", "mean": -2.2, "tensor": [[-2.09, 0.01, -0.05], [0, -2.21, 0.25], [-0.02, 0.25, -2.29]]}]}, "structure": {"cell": {"a": 7.648, "b": 7.747, "c": 8.508, "alpha": 72.23, "beta": 75.52, "gamma": 67.08}, "sites": [["In", "2i", 0.0227, 0.2895, 0.2882], ["Ga", "2i", 0.0923, 0.0959, 0.7071], ["Ga", "2i", 0.1645, 0.6662, 0.0469], ["Ga", "2i", 0.2274, 0.4593, 0.4589], ["Ga", "2i", 0.2801, 0.0402, 0.0355], ["Ga", "2i", 0.3498, 0.8414, 0.4509], ["Ga", "2i", 0.4175, 0.4071, 0.7948], ["Ga", "2i", 0.4774, 0.2107, 0.2099], ["O", "2i", 0.0352, 0.3173, 0.536], ["O", "2i", 0.0561, 0.2724, 0.0384], ["O", "2i", 0.1259, 0.8711, 0.1334], ["O", "2i", 0.1369, 0.8988, 0.6093], ["O", "2i", 0.2163, 0.4606, 0.6877], ["O", "2i", 0.2259, 0.4456, 0.2201], ["O", "2i", 0.3023, 0.0197, 0.8104], ["O", "2i", 0.3021, 0.0537, 0.2687], ["O", "2i", 0.3708, 0.6182, 0.8786], ["O", "2i", 0.3724, 0.6361, 0.3702], ["O", "2i", 0.4452, 0.2248, 0.4411], ["O", "2i", 0.4649, 0.1912, 0.973]], "relaxed_in": "r²SCAN", "starting_structure": "an ordered model of a disordered alloy, made by putting other elements into a structure from the Materials Project or the Crystallography Open Database and relaxing it with the learned potential PET-OMat"}, "ground_state": {"method": "r²SCAN", "program": "dft", "energy_above_hull_meV_per_atom": 7, "magnetic_order": "none"}, "notes_on_the_results": {"notes": ["The field's k-mesh was a little too coarse. So HSE06's response is corrected by two thirds of the change that r²SCAN shows from that mesh to a converged one, since HSE06's electronic permittivity changed by about that share in our tests. Uncorrected, the mean electronic permittivity is 3.60."]}, "run_times": {"this_property": ["HSE06 single point (40 atoms, 12 k-points): 33 s on 16 vCPUs (AMD EPYC).", "HSE06 DFPT permittivity and Born charges with their ground state (40 atoms, 12 k-points): 17 min on 32 vCPUs (AMD EPYC).", "r²SCAN DFPT permittivity and Born charges with their ground state (40 atoms, 12 k-points): 3.2 min on 16 vCPUs (AMD EPYC).", "r²SCAN DFPT permittivity and Born charges with their ground state (40 atoms, 48 k-points, 48-point k-mesh for the density and further k-points of its own for the field's response): 3.6 min on 16 vCPUs (AMD EPYC).", "Together these used 11 vCPU-hours."]}}